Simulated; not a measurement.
{"formula": "Cu2MgSbS4", "space_group": "I-42m", "property": "electric field gradients and quadrupole couplings", "method": {"name": "r²SCAN", "program": "dft", "known_error": "In our tests on 74 crystals, 83 quadrupole couplings of various elements lay typically 10% from the measured ones, and within 25% four times in five, though small ones can be far off."}, "notes": ["The gradients are for atoms at rest. Vzz is the tensor's principal value of largest size. A coupling is the size of eQVzz/h, for the isotope's tabulated quadrupole moment Q (Stone, IAEA, INDC(NDS)-0833, 2021).", "Spin–orbit coupling is left out, which can move the gradients at and beside Sb. In our tests it moved some heavy elements' by next to nothing, and Bi's in Bi₂Se₃ by over half."], "caution": "Some of these results are doubtful; see the notes after them.", "values": {"sites": {"Cu": {"Vzz_1e21_V_per_m2": -1.13, "asymmetry": 0.0, "Vzz_axis": "along c", "isotope": "63Cu", "quadrupole_coupling_size_MHz": 6.02, "highest_NQR_line_MHz": 3.01}, "Mg": {"Vzz_1e21_V_per_m2": -0.4, "asymmetry": 0.0, "isotope": "25Mg", "quadrupole_coupling_size_MHz": 1.93, "highest_NQR_line_MHz": 0.58}, "Sb": {"Vzz_1e21_V_per_m2": 2.88, "asymmetry": 0.0, "isotope": "121Sb", "quadrupole_coupling_size_MHz": 37.8, "highest_NQR_line_MHz": 11.3}, "S": {"Vzz_1e21_V_per_m2": 10.5, "asymmetry": 0.27, "isotope": "33S", "quadrupole_coupling_size_MHz": 17.6, "highest_NQR_line_MHz": 8.88}}}, "structure": {"cell": {"a": 5.576, "c": 10.96}, "sites": [["Cu", "4d", 0, 0.5, 0.25], ["Mg", "2a", 0, 0, 0], ["Sb", "2b", 0, 0, 0.5], ["S", "8i", 0.2417, 0.2417, 0.1407]], "relaxed_in": "r²SCAN", "starting_structure": "a calculated one from the Alexandria database"}, "ground_state": {"method": "r²SCAN", "program": "dft", "energy_above_hull_meV_per_atom": 121, "magnetic_order": "none"}, "notes_on_the_results": {"notes": ["By Löwdin's projections, Cu's d orbitals hold 9.76 electrons, and dxy + dx²−y² − (dxz + dyz)/2 − dz² is −0.06, with z along the axis of Vzz. These counts move charge from anions to cations, so they compare only between sites with like neighbours, and to about 0.03 electron. A positive imbalance makes Vzz more positive, but uneven p orbitals, which aren't counted, often outweigh it.", "At Mg, Sb and S, a coarser mesh of k-points may change the gradient by up to a quarter, or by 0.04 × 10²¹ V/m² where it is small."]}, "run_times": {"this_property": ["r²SCAN single point with electric field gradients (8 atoms, 15×15×15 k-mesh): 12 s on 16 vCPUs (AMD EPYC).", "r²SCAN single point with electric field gradients (8 atoms, 1,024 k-points): 16 s on 4 vCPUs (AMD EPYC).", "r²SCAN single point (8 atoms, 600 k-points): 33 s on 4 vCPUs (Intel Xeon).", "Together these used 6.5 vCPU-minutes."]}}